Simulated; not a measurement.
{"formula": "YCu2O4", "space_group": "C2/c", "property": "relaxed structure and formation energy", "method": {"name": "r²SCAN", "program": "dft", "known_error": "On oxides and halides in our tests, it missed measured formation enthalpies by 0.07 eV per atom and volumes by 1% on average. Its competing phases and elements may have used any of our builds. Put on one zero, their energies agreed within 0.13 meV per atom in nine of ten, but about one magnetic run in fifty ended in another state."}, "notes": ["A learned potential took the relaxation's first steps, and DFT finished it. No distortion of lower symmetry was looked for, except any that an order of spins or orbitals brings, so the crystal may be unstable against one.", "The hull is built from a list of measured and predicted phases of these elements, in the same method. Most of those were relaxed by a learned potential and then loosely by DFT, which in a few left the potential's cell as it was.", "In our tests the cohesive energies of 22 transition metals missed by 0.4 eV per atom on average, and a compound carries its elements' errors in proportion.", "A label such as Cu1 counts that element's sites, in the structure's order.", "The formation energy is relative to hcp Y (ferromagnetic in r²SCAN, unlike the real metal; the moments lower that metal by about 40 meV per Y atom), fcc Cu and O₂ molecules.", "The relaxed crystal is itself among the listed phases, one from the Materials Project.", "r²SCAN can choose the wrong magnetic order, or give one to a crystal that really has none."], "caution": "Some of these results are doubtful; see the notes after them.", "structure": {"cell": {"a": 7.843, "b": 9.561, "c": 5.599, "beta": 133.68}, "sites": [["Y", "4e", 0, 0.3752, 0.25], ["Cu", "4a", 0, 0, 0], ["Cu", "4c", 0.25, 0.25, 0], ["O", "8f", 0.154, 0.1786, 0.1954], ["O", "8f", 0.2106, 0.425, 0.0995]], "relaxed_in": "r²SCAN", "before_relaxation": {"source": "a calculated one from the Materials Project", "space_group": "C2/c", "cell": {"a": 7.85, "b": 9.562, "c": 5.597, "beta": 133.71}, "sites": [["Y", "4e", 0, 0.3752, 0.25], ["Cu", "4a", 0, 0, 0], ["Cu", "4c", 0.25, 0.25, 0], ["O", "8f", 0.1533, 0.1786, 0.1952], ["O", "8f", 0.2101, 0.4253, 0.0993]]}}, "values": {"formation_energy_eV_per_atom": -1.91, "energy_above_hull_meV_per_atom": 0, "cohesive_energy_eV_per_atom": 5.23, "band_gap_eV": 0.4, "gap_is_direct": false, "least_direct_gap_eV": 0.47, "density_g_per_cm3": 6.13, "volume_Å3_per_atom": 10.84, "magnetic_order": "antiferromagnetic", "kind_of_order_is_decided_in_this_method": true, "net_moment_μB_per_formula_unit": 0.0, "dimensions_of_bonding": 3, "is_polar": false, "nearest_neighbours_Å": {"Cu–O": 1.84, "Y–O": 2.36}, "neighbours": {"Y": "8 O (2 at 2.36, 4 at 2.37 and 2 at 2.40 Å) [distorted YO₈ triangular dodecahedron]", "Cu1": "4 O (2 at 1.91 and 2 at 1.94 Å) and 2 Cu at 2.80 Å [CuO₄ square, angles 84 to 96°]", "Cu2": "4 O (2 at 1.84 and 2 at 1.86 Å) and 2 Cu at 2.84 Å [CuO₄ square, angles 86 to 94°]", "O1": "2 Cu at 1.84 and 1.94 Å (110° apart) and 2 Y at 2.37 Å", "O2": "2 Cu at 1.86 and 1.91 Å (112° apart) and 2 Y at 2.36 and 2.40 Å"}, "shortest_distances_of_other_pairs_Å": {"Y–Cu": 3.32, "Y–Y": 3.68}, "lowest_mixture_of_other_formulas": [{"formula": "Y6Cu11O24", "space_group": "P-1", "share_of_atoms": 0.732, "formation_energy_eV_per_atom": -1.885, "structure_is_from": "the Materials Project"}, {"formula": "CuO", "space_group": "C2/c", "share_of_atoms": 0.179, "formation_energy_eV_per_atom": -0.771, "structure_is_from": "the Materials Project"}, {"formula": "Y2O3", "space_group": "Ia-3", "share_of_atoms": 0.089, "formation_energy_eV_per_atom": -3.871, "structure_is_from": "the Materials Project"}], "energy_above_that_mixture_meV_per_atom": -47}, "notes_on_the_results": {"notes": ["Through its 8 O, Y shares edges with 4 Y and 4 Cu, and corners with 8 Cu. Through its 4 O, each Cu shares edges with 2 Y, and corners with 4 Y and 4 Cu (Cu–O–Cu 110 to 112°).", "Another structure of this formula, one built by analogy with a form of DyCu₂O₄, in space group I4_1/a, is level with the crystal, and has nearly the same volume.", "The band gap is indirect, from a point near k = (0.37, 0.73, −0.11) to the zone-boundary point k = (0, 1, 0). The least direct gap lies at a point near k = (0.1, 1, 0.06). Here k is in the reciprocal axes of the conventional cell.", "Without a U, the gap in r²SCAN of a compound with moments on an open d shell can be several times too narrow."]}, "run_times": {"relaxation_and_ground_state": ["The learned potential PET-MAD, first guess at the structure, which DFT may not use (14 atoms): 16 s on 4 vCPUs (AMD EPYC).", "r²SCAN single point, 2 runs (14 atoms): 12 s (60 k-points, spin-polarised) and 12 s (180 k-points, light settings) on 4 vCPUs (AMD EPYC).", "r²SCAN single point, 19 runs (spin-polarised): from 7 s (14 atoms, 192 k-points, light settings) to 44 s (28 atoms, 108 k-points, light settings) on 16 vCPUs (AMD EPYC), summing to 6.9 min.", "r²SCAN relaxation, 2 runs (14 atoms, spin-polarised): 15 s (5×5×5 k-mesh, 7 steps) and 28 s (245 k-points, 5 steps) on 16 vCPUs (AMD EPYC).", "r²SCAN single point with band energies, 2 runs (14 atoms, 245 k-points, spin-polarised): 18 s (bands at 38 k-points) and 39 s (bands at 397 k-points) on 16 vCPUs (AMD EPYC).", "Together these used 2.3 vCPU-hours."]}}